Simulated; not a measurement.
{"formula": "Cu4P3Se4", "space_group": "P-1", "property": "spin–orbit splittings at the band edges", "method": {"name": "r²SCAN with spin–orbit coupling", "program": "dft", "known_error": "In our tests on 11 semiconductors with no atom heavier than tellurium, r²SCAN's split-off energies were typically 5% under the measured ones (in Carrier and Wei, arXiv:cond-mat/0403409), while its gaps are usually too narrow, and its spin splittings have had only one test against measurement (Sakano et al., arXiv:1205.3005)."}, "notes": ["The bands, and so the gap, were made self-consistent with spin–orbit coupling, with no atom moved.", "The crystal has an inversion, which with time reversal keeps every level twofold, so no band's spins are split.", "Coordinates of k are in the reciprocal axes of the conventional cell.", "The remaining notes are on the crystal's structure and ground state.", "r²SCAN puts Cu's and Ag's filled d levels too high, so such a compound's gap is typically 0.6 to 1.1 eV too narrow, and can close."], "values": {"r²SCAN_gap_without_the_coupling_eV": 1.07, "r²SCAN_gap_with_the_coupling_eV": 1.07, "valence_top_at": "near k = (−0.08, 0.33, 0.42)", "conduction_bottom_at": "near k = (−0.46, 0.1, 0.21)", "valence_spin_splitting_meV": 0, "valence_spin_splitting_coefficient_α_eV_Å": 0, "conduction_spin_splitting_meV": 0, "conduction_spin_splitting_coefficient_α_eV_Å": 0}, "structure": {"cell": {"a": 6.439, "b": 7.077, "c": 10.609, "alpha": 73.28, "beta": 75.19, "gamma": 77.37}, "sites": [["Cu", "2i", 0.1144, 0.0857, 0.0931], ["Cu", "2i", 0.1472, 0.5102, 0.2572], ["Cu", "2i", 0.295, 0.7882, 0.6907], ["Cu", "2i", 0.3739, 0.1213, 0.2552], ["P", "2i", 0.096, 0.0255, 0.5678], ["P", "2i", 0.1527, 0.3932, 0.9779], ["P", "2i", 0.3328, 0.5604, 0.0466], ["Se", "2i", 0.1943, 0.8424, 0.2917], ["Se", "2i", 0.2315, 0.4522, 0.7527], ["Se", "2i", 0.2904, 0.275, 0.4373], ["Se", "2i", 0.2925, 0.878, 0.9089]], "relaxed_in": "r²SCAN", "starting_structure": "a calculated one from the Materials Cloud three-dimensional crystals database, as copied in the data set Massive Atomic Diversity"}, "ground_state": {"method": "r²SCAN", "program": "dft", "energy_above_hull_meV_per_atom": 7, "magnetic_order": "none"}, "notes_on_the_results": {"notes": ["Without the coupling, neither edge is a threefold level that lies clear of the other bands, so no split-off energy is given."]}, "run_times": {"this_property": ["r²SCAN+SOC single point with band energies (22 atoms, 24 k-points, with a search for the band edges over many further k-points): 42 s on 16 vCPUs (AMD EPYC)."]}}